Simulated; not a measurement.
{"material": "amorphous SiO₂/largely crystalline HfO₂ with an oxide layer of 50% Ga and 50% Li", "family": "dipole layers between amorphous silica and largely crystalline hafnia", "design": {"dopant": "Li", "codopant": "Ga", "share": 50}, "added_cations_1e14_per_cm2": {"Ga": 3.63, "Li": 3.63}, "method": "Learned potentials made this structure. NEP89 quenched the two films, and PET-MAD relaxed them, and then, with every mass set to 25 u, melted the middle of the stack at 5000 K, held it at 3200 K for 4.5 ps, cooled it to 1400 K in 9 ps and then to 100 K, and relaxed it. r²SCAN at 500 eV (PAW, Γ point, dipole correction) then relaxed it for up to 12 steps, towards 0.12 eV/Å. Atoms tagged 0 stayed where the potentials put them, and those tagged 2 moved as one body. The undoped stacks' and crystalline oxides' values were calculated beforehand in the DFT code, with the same PAW files. A threshold shift is the vacuum step of a blank, which is the same stack with a layer of HfO₂, less this stack's.", "check_against_measurements": "This method missed its check: for six elements, differences between mean shifts were 0.32 V off, where 0.25 was allowed and predicting no change gives 0.44. That supports a large change's direction, and not its size. The other quantities are unchecked. No measured shift was compared for Ga. No measured shift was compared for Li.", "limits": "There is no silicon channel, gate metal or fixed charge, and the layer was put at the interface by hand. The potentials have no explicit long-range electrostatics. PET-MAD's energies favour large dipoles more than r²SCAN's do, so it probably exaggerates differences between layers. The slab's free faces can set its gap. The melt's height is fixed by an assumed volume for each oxide, which the added thickness mostly repeats.", "note": "This is one small glass. Its step scatters from glass to glass by 0.6 to 1.2 V, depending on the layer, so only the mean of many is a prediction. A state's shares are as the DFT code divides it among the atoms, and another division would give other shares.", "zero_of_the_shifts": "The blank only adds HfO₂ to HfO₂, which should shift nothing, yet its vacuum step lies 0.26 ± 0.05 V from that of the stack with no layer, for an unknown cause. So the zero of these shifts is unsure by about that much, and those from the blank were mostly more negative than the measured ones.", "threshold_shift_of_all_cells_V": {"mean": -0.603, "standard_error": 0.082, "cells": 127, "mean_from_the_stack_with_no_layer": -0.336}, "r2SCAN": {"vacuum_step_hafnia_less_silica_eV": 0.197, "slab_gap_eV": 3.019, "highest_filled_state_shares": {"O": 0.94, "Si": 0.0, "Hf": 0.03, "Li": 0.01, "Ga": 0.02}, "lowest_empty_state_shares": {"O": 0.53, "Si": 0.43, "Hf": 0.0, "Li": 0.02, "Ga": 0.02}, "threshold_shift_V": -1.426, "largest_force_left_eV_per_angstrom": 0.081, "dopants": {"Ga": {"effective_coordination_number": 3.85, "oxygen_bond_angstrom": 1.842, "share_of_its_oxygens_on_Si": 0.54, "share_of_its_oxygens_on_Hf": 0.31}, "Li": {"effective_coordination_number": 2.59, "oxygen_bond_angstrom": 1.899, "share_of_its_oxygens_on_Si": 0.58, "share_of_its_oxygens_on_Hf": 0.67}}, "Si_O_Si_bridges": 39, "oxygens_on_one_Si": 17, "O_O_bonds": 0}, "structure_from_the_learned_potentials": {"cell_angstrom": [10.5, 10.5, 28.0], "elements": "O Si O O Si Si O O O O O Si O Si O Si O O Si O O O O Si Si O Si O Si O Si O O O Si Si O O Si O O O Si O Si O Si Si Si O O O Si Si O O O Si O O O O O O O Si O O O O O O O O O Hf Hf O O O O O O O O Hf O O O O O O O Hf O O O O O O Hf Hf O O O O Hf O Hf Hf O O O Hf Hf O O O O Hf O O O Hf O Hf O O O Hf Hf Hf O Hf O Hf O Hf Hf Hf Hf O O Hf Li Ga O O O Ga O Ga O Ga O O Li Li Li O", "tags": "1000001100100110001011011011110010101011100100010011000011100010000010102122111222221221122212122111122111111221111212211121222222222211112211111111111111111111", "positions_angstrom": [[8.541, 9.273, 9.609], [5.124, 1.172, 6.229], [5.323, 3.706, 8.567], [8.865, 1.651, 5.932], [7.66, 2.62, 6.451], [10.136, 1.412, 6.902], [5.26, 1.188, 12.678], [3.956, 0.338, 10.398], [8.237, 4.099, 6.199], [4.528, 6.225, 8.573], [9.822, 9.13, 11.842], [8.641, 9.618, 8.059], [7.549, 8.554, 5.208], [4.63, 1.509, 11.256], [3.441, 2.577, 11.529], [0.167, 6.698, 8.593], [8.772, 8.165, 7.357], [3.753, 8.69, 9.034], [2.922, 10.0, 9.467], [9.89, 0.076, 7.781], [10.024, 1.238, 10.251], [5.15, 2.99, 17.018], [0.75, 8.021, 7.797], [9.173, 8.241, 10.716], [7.842, 5.234, 16.077], [2.434, 0.303, 8.093], [6.452, 6.851, 11.204], [5.84, 7.329, 12.658], [2.516, 3.833, 11.15], [3.288, 4.557, 9.955], [5.025, 7.752, 8.618], [9.002, 6.321, 5.389], [5.928, 1.962, 10.327], [10.246, 2.674, 7.931], [5.896, 0.57, 14.027], [6.013, 2.256, 8.764], [8.305, 8.547, 18.742], [3.163, 4.462, 7.17], [0.156, 2.421, 9.5], [1.886, 4.581, 15.159], [4.681, 10.121, 14.632], [3.552, 1.296, 5.849], [1.809, 5.321, 6.868], [9.844, 8.889, 14.674], [9.44, 5.14, 6.417], [1.423, 5.681, 8.421], [2.34, 0.419, 6.483], [2.191, 5.561, 13.882], [8.935, 7.883, 5.749], [7.305, 10.165, 7.335], [1.61, 9.694, 10.288], [6.442, 1.59, 15.131], [4.047, 4.688, 8.562], [1.264, 8.144, 6.248], [5.156, 1.198, 7.867], [0.493, 4.634, 6.147], [6.029, 7.817, 9.887], [3.272, 10.303, 15.453], [7.25, 10.27, 13.577], [9.471, 5.82, 7.895], [0.996, 1.225, 6.078], [10.416, 8.448, 5.344], [7.99, 7.442, 11.455], [2.024, 6.709, 6.001], [6.22, 2.295, 5.739], [6.49, 9.203, 6.287], [7.465, 2.416, 8.055], [5.609, 8.139, 7.142], [10.166, 7.134, 10.032], [2.268, 9.375, 5.961], [1.13, 3.367, 10.283], [5.518, 10.246, 5.552], [4.403, 5.016, 22.742], [0.042, 3.382, 17.088], [6.887, 10.265, 20.975], [8.362, 3.266, 22.362], [9.303, 6.692, 18.701], [5.767, 10.331, 17.295], [0.28, 8.371, 19.15], [1.637, 3.262, 20.976], [4.405, 8.514, 22.739], [6.884, 3.266, 20.979], [9.61, 3.274, 20.774], [4.405, 1.515, 22.739], [0.212, 6.972, 16.851], [5.772, 5.016, 21.269], [4.362, 10.267, 20.782], [0.065, 1.315, 15.597], [8.297, 5.029, 19.172], [1.637, 6.762, 20.978], [1.963, 1.51, 22.789], [9.657, 1.517, 22.728], [7.953, 3.725, 16.768], [0.524, 5.013, 21.261], [8.236, 10.149, 16.764], [7.217, 8.516, 22.79], [1.962, 5.01, 22.791], [5.518, 1.539, 19.147], [5.19, 7.257, 16.795], [6.97, 8.248, 15.235], [9.45, 10.323, 18.562], [0.527, 8.511, 21.259], [4.359, 6.768, 20.784], [4.984, 5.0, 19.07], [6.528, 5.348, 15.124], [3.668, 6.176, 14.165], [1.317, 1.691, 17.215], [2.637, 6.481, 17.568], [6.81, 8.507, 17.323], [0.527, 1.512, 21.258], [7.218, 1.514, 22.789], [2.531, 3.559, 17.601], [2.053, 9.47, 14.807], [6.635, 1.698, 17.125], [4.161, 3.095, 18.698], [1.963, 8.513, 22.79], [3.036, 8.524, 19.101], [6.886, 6.765, 20.98], [1.64, 10.263, 20.973], [1.297, 5.034, 17.064], [7.873, 6.529, 17.141], [5.612, 8.437, 19.097], [9.656, 5.018, 22.735], [9.231, 3.386, 18.669], [9.657, 8.514, 22.73], [8.363, 6.764, 22.363], [4.357, 3.271, 20.784], [9.61, 6.766, 20.774], [7.215, 5.015, 22.792], [3.108, 3.261, 22.368], [8.363, 10.264, 22.36], [5.774, 1.515, 21.268], [9.613, 10.266, 20.774], [3.11, 10.261, 22.365], [9.192, 5.487, 15.163], [5.449, 6.894, 14.665], [2.97, 1.276, 18.584], [4.318, 6.842, 18.615], [3.109, 6.761, 22.368], [5.775, 8.516, 21.267], [4.246, 10.239, 18.679], [0.193, 1.6, 19.07], [0.344, 5.152, 18.984], [1.656, 8.409, 17.651], [7.257, 8.647, 12.74], [0.44, 10.486, 11.421], [2.167, 4.706, 12.435], [3.323, 9.534, 16.911], [0.648, 10.179, 17.447], [10.197, 7.055, 14.965], [2.878, 1.346, 15.774], [8.217, 9.622, 15.006], [8.222, 1.599, 18.472], [0.567, 10.481, 14.44], [0.793, 0.868, 12.896], [1.031, 6.672, 13.821], [9.651, 2.969, 15.438], [3.643, 3.135, 15.75], [6.899, 4.896, 9.217], [6.426, 5.343, 10.809]]}, "structure_after_r2SCAN": {"cell_angstrom": [10.5, 10.5, 28.0], "elements": "O Si O O Si Si O O O O O Si O Si O Si O O Si O O O O Si Si O Si O Si O Si O O O Si Si O O Si O O O Si O Si O Si Si Si O O O Si Si O O O Si O O O O O O O Si O O O O O O O O O Hf Hf O O O O O O O O Hf O O O O O O O Hf O O O O O O Hf Hf O O O O Hf O Hf Hf O O O Hf Hf O O O O Hf O O O Hf O Hf O O O Hf Hf Hf O Hf O Hf O Hf Hf Hf Hf O O Hf Li Ga O O O Ga O Ga O Ga O O Li Li Li O", "tags": "1000001100100110001011011011110010101011100100010011000011100010000010102122111222221221122212122111122111111221111212211121222222222211112211111111111111111111", "positions_angstrom": [[8.546, 9.261, 9.605], [5.124, 1.172, 6.229], [5.323, 3.706, 8.567], [8.865, 1.651, 5.932], [7.66, 2.62, 6.451], [10.136, 1.412, 6.902], [5.291, 1.122, 12.648], [3.967, 0.325, 10.372], [8.237, 4.099, 6.199], [4.528, 6.225, 8.573], [9.858, 9.102, 11.841], [8.641, 9.618, 8.059], [7.549, 8.554, 5.208], [4.668, 1.469, 11.238], [3.506, 2.56, 11.505], [0.167, 6.698, 8.593], [8.772, 8.165, 7.357], [3.753, 8.69, 9.034], [2.917, 9.996, 9.464], [9.89, 0.076, 7.781], [9.924, 1.239, 10.244], [5.211, 2.77, 16.86], [0.75, 8.021, 7.797], [9.165, 8.235, 10.731], [7.865, 5.036, 15.931], [2.434, 0.303, 8.093], [6.496, 6.767, 11.124], [5.808, 7.105, 12.571], [2.536, 3.766, 11.112], [3.283, 4.542, 9.937], [5.025, 7.752, 8.618], [9.002, 6.321, 5.389], [5.957, 1.93, 10.314], [10.246, 2.674, 7.931], [5.966, 0.393, 13.917], [6.013, 2.256, 8.764], [8.339, 8.35, 18.583], [3.163, 4.462, 7.17], [0.12, 2.389, 9.505], [1.815, 4.427, 15.024], [4.749, 9.947, 14.504], [3.552, 1.296, 5.849], [1.809, 5.321, 6.868], [9.89, 8.751, 14.601], [9.44, 5.14, 6.417], [1.423, 5.681, 8.421], [2.34, 0.419, 6.483], [2.166, 5.453, 13.809], [8.935, 7.883, 5.749], [7.305, 10.165, 7.335], [1.582, 9.72, 10.25], [6.574, 1.365, 15.026], [4.047, 4.688, 8.562], [1.264, 8.144, 6.248], [5.156, 1.198, 7.867], [0.493, 4.634, 6.147], [6.054, 7.793, 9.856], [3.311, 10.125, 15.277], [7.284, 10.076, 13.407], [9.471, 5.82, 7.895], [0.996, 1.225, 6.078], [10.416, 8.448, 5.344], [7.996, 7.41, 11.456], [2.024, 6.709, 6.001], [6.22, 2.295, 5.739], [6.49, 9.203, 6.287], [7.465, 2.416, 8.055], [5.609, 8.139, 7.142], [10.153, 7.13, 10.023], [2.268, 9.375, 5.961], [1.18, 3.257, 10.251], [5.518, 10.246, 5.552], [4.432, 4.811, 22.585], [0.09, 3.195, 16.948], [6.917, 10.06, 20.817], [8.392, 3.06, 22.204], [9.317, 6.492, 18.559], [5.782, 10.114, 17.133], [0.309, 8.173, 19.003], [1.667, 3.057, 20.818], [4.434, 8.309, 22.582], [6.914, 3.061, 20.822], [9.639, 3.068, 20.617], [4.435, 1.31, 22.582], [0.224, 6.763, 16.73], [5.802, 4.811, 21.112], [4.392, 10.062, 20.625], [0.074, 1.125, 15.506], [8.322, 4.832, 19.018], [1.667, 6.557, 20.821], [1.992, 1.305, 22.632], [9.687, 1.312, 22.57], [8.018, 3.542, 16.624], [0.553, 4.807, 21.104], [8.25, 9.973, 16.638], [7.246, 8.311, 22.633], [1.992, 4.804, 22.634], [5.561, 1.328, 18.984], [5.219, 7.071, 16.643], [7.031, 8.05, 15.042], [9.504, 10.123, 18.415], [0.556, 8.306, 21.101], [4.388, 6.562, 20.626], [5.024, 4.796, 18.907], [6.531, 5.125, 14.997], [3.661, 5.999, 14.114], [1.358, 1.502, 17.077], [2.675, 6.279, 17.444], [6.855, 8.313, 17.173], [0.557, 1.306, 21.101], [7.247, 1.309, 22.632], [2.599, 3.365, 17.421], [2.132, 9.355, 14.51], [6.69, 1.463, 17.026], [4.216, 2.892, 18.53], [1.992, 8.308, 22.632], [3.076, 8.331, 18.953], [6.916, 6.56, 20.822], [1.669, 10.057, 20.816], [1.331, 4.835, 16.954], [7.888, 6.334, 16.988], [5.656, 8.228, 18.932], [9.685, 4.812, 22.578], [9.267, 3.195, 18.52], [9.687, 8.308, 22.573], [8.393, 6.558, 22.205], [4.387, 3.065, 20.627], [9.64, 6.561, 20.616], [7.245, 4.81, 22.635], [3.138, 3.056, 22.211], [8.393, 10.058, 22.202], [5.804, 1.309, 21.11], [9.643, 10.06, 20.616], [3.139, 10.056, 22.208], [9.187, 5.326, 14.994], [5.455, 6.674, 14.593], [3.016, 1.078, 18.424], [4.358, 6.636, 18.473], [3.139, 6.556, 22.211], [5.805, 8.31, 21.11], [4.266, 10.032, 18.512], [0.241, 1.397, 18.912], [0.366, 4.943, 18.85], [1.689, 8.197, 17.53], [7.211, 8.293, 12.953], [0.405, 10.497, 11.383], [2.13, 4.643, 12.357], [3.323, 9.33, 16.723], [0.694, 9.967, 17.299], [10.181, 6.898, 14.865], [2.916, 1.162, 15.623], [8.259, 9.497, 14.871], [8.27, 1.395, 18.359], [0.604, 10.332, 14.322], [0.766, 0.875, 12.853], [1.045, 6.592, 13.738], [9.725, 2.814, 15.286], [3.691, 2.925, 15.63], [6.933, 4.956, 8.987], [6.556, 5.29, 10.624]]}, "run_times": ["melt and quench of 2 cells with the learned potential PET-MAD, 64 runs (160 atoms): 3,092 to 6,317 s each on 4 vCPUs (AMD EPYC, Intel Xeon).", "r²SCAN relaxation, 128 runs (160 atoms): 94 to 675 s each on 16 vCPUs (AMD EPYC, Intel Xeon).", "HSE06 single point, 4 runs (160 atoms): 408 to 799 s each on 16 vCPUs (AMD EPYC, Intel Xeon)."]}